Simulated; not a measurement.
{"formula": "MgPt2Al5", "space_group": "Immm", "property": "plasma frequency and Fermi velocity", "method": {"name": "r²SCAN", "program": "The DFT code and BoltzTraP2 26.3.1", "known_error": "In our tests on 28 metals, its plasma frequencies missed the measured ones by 13% in the median and were mostly too high, most of all in the magnets Fe and FeSn, at 1.7 and 2.6 times the measured."}, "notes": ["BoltzTraP2 interpolated the bands from 662 irreducible k-points. The sums over the Fermi surface are at 300 K, without spin–orbit coupling. The plasma frequency is Drude's, unscreened. All electrons are taken to have one mean free path λ, which isn't calculated. Correlations that make electrons heavier are left out."], "values": {"plasma_frequency_eV": 5.34, "rms_fermi_velocity_1e5_m_per_s": 7.61, "resistivity_times_mean_free_path_1e-16_ohm_m2": 14.0, "lowest_plasma_frequency_eV": 4.72, "highest_plasma_frequency_eV": 6.33, "resistivity_times_mean_free_path_along_best_axis_1e-16_ohm_m2": 10.3, "resistivity_times_mean_free_path_along_worst_axis_1e-16_ohm_m2": 17.3}, "structure": {"cell": {"a": 3.746, "b": 7.874, "c": 9.282}, "sites": [["Mg", "2a", 0, 0, 0], ["Pt", "4j", 0.5, 0, 0.2357], ["Al", "2d", 0.5, 0, 0.5], ["Al", "8l", 0, 0.1893, 0.3466]], "relaxed_in": "r²SCAN", "starting_structure": "a calculated one from the Alexandria database"}, "ground_state": {"method": "r²SCAN", "program": "dft", "energy_above_hull_meV_per_atom": 89, "magnetic_order": "none"}, "notes_on_the_results": {"notes": ["The plasma frequency is 6.33 eV along a, 4.82 along c and 4.72 along b, with a root mean square of 5.34. On their own k-mesh, these sums have 0.32 states per eV and atom at the Fermi level.", "The resistivity times λ is 10.3 × 10⁻¹⁶ Ω m² along a, 17.0 along b and 17.3 along c, with a harmonic mean of 14.0."]}, "run_times": {"this_property": ["r²SCAN single point with band energies (8 atoms, 375 k-points, bands at 114 k-points): 15 s on 4 vCPUs (Intel Xeon).", "r²SCAN single point with band energies, 4 runs (8 atoms, 375 k-points): from 6 s (bands at 320 k-points) to 11 s (bands at 268 k-points) on 16 vCPUs (AMD EPYC), summing to 32 s.", "BoltzTraP2, band interpolation and Boltzmann transport, 3 runs (8 atoms, 6 bands): from 8 s (268 irreducible k-points) to 10 s (662 irreducible k-points) on 4 vCPUs (AMD EPYC), summing to 28 s.", "Together these used 11 vCPU-minutes."]}}